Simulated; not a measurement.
{"material": "amorphous Co₆₆B₂₈C₆", "nominal_atomic_percent": {"B": 28.0, "C": 6.0, "Co": 66.0}, "how_its_cells_were_made": "The learned potential PET-OMat-S 1.0 cooled 4 melts of about 100 atoms (starting temperature 2200 to 2500 K) at 62 to 68 K/ps, with its pressure corrected to DFT's, to 45% of their starting temperature, and then to 300 K in a few ps. VASP, in r²SCAN at one k-point, with collinear spin from a ferromagnetic start, then relaxed each glass's atoms and volume at 0 K. So fast a quench leaves more disorder than a real glass has, and the composition may really crystallise or unmix.", "cell": "Number 2 of 4. One cell's values scatter about the glass's.", "atoms_in_the_cell": {"B": 28, "C": 6, "Co": 66}, "structure": {"method": "A learned potential's quench, relaxed in r²SCAN by VASP.", "cubic_cell_side_angstrom": 9.628, "positions_angstrom": {"B": [[1.77, 3.57, 3.75], [7.91, 2.8, 2.11], [7.41, 7.7, 6.49], [7.73, 4.48, 8.95], [2.04, 3.27, 0.3], [9.46, 0.4, 2.05], [8.3, 8.32, 3.61], [0.31, 6.71, 8.11], [1.89, 3.89, 7.15], [8.86, 1.58, 8.92], [3.55, 3.76, 6.4], [6.3, 7.17, 8.86], [9.16, 1.38, 6.71], [4.97, 4.43, 7.2], [7.26, 6.03, 0.1], [5.71, 3.08, 4.23], [4.65, 8.88, 4.82], [5.07, 3.49, 0.87], [5.95, 0.48, 2.07], [8.86, 4.44, 2.25], [5.38, 8.83, 3.15], [6.23, 5.97, 3.69], [8.57, 4.07, 5.54], [0.37, 5.98, 2.27], [4.24, 9.28, 8.89], [1.37, 0.2, 7.93], [3.65, 0.84, 5.07], [9.37, 1.31, 4.82]], "C": [[6.15, 1.12, 6.37], [8.19, 0.01, 9.01], [2.69, 6.31, 9.12], [3.81, 6.54, 1.87], [3.03, 1.02, 1.53], [2.79, 6.69, 4.54]], "Co": [[3.21, 9.17, 7.03], [1.25, 1.79, 1.44], [2.02, 6.74, 1.25], [1.16, 2.29, 8.39], [5.81, 0.88, 4.58], [9.54, 2.66, 3.27], [9.52, 7.94, 1.84], [2.83, 5.29, 3.12], [9.26, 8.59, 7.57], [6.02, 2.43, 2.4], [0.68, 2.91, 5.69], [9.06, 3.21, 0.46], [5.25, 2.74, 6.13], [0.33, 0.05, 0.11], [1.91, 1.47, 4.06], [1.8, 7.95, 8.78], [6.58, 2.73, 9.25], [8.05, 9.48, 5.57], [0.16, 4.89, 4.11], [3.67, 3.02, 4.39], [0.33, 9.31, 3.82], [6.91, 4.25, 6.96], [2.32, 5.02, 5.39], [7.67, 2.29, 5.52], [2.71, 0.77, 9.29], [5.07, 5.0, 5.12], [4.02, 0.67, 3.04], [1.22, 4.25, 1.8], [3.58, 5.02, 0.67], [9.19, 5.71, 0.46], [7.87, 0.9, 3.36], [4.16, 8.48, 1.34], [3.33, 2.93, 1.96], [4.31, 7.38, 8.66], [8.81, 3.24, 7.65], [8.06, 6.29, 7.83], [4.44, 7.08, 3.53], [4.93, 1.23, 7.95], [4.75, 1.34, 0.67], [5.69, 6.57, 1.33], [2.64, 8.72, 4.53], [5.82, 6.42, 6.96], [1.06, 0.23, 6.02], [1.94, 9.16, 2.1], [7.41, 1.0, 7.68], [7.01, 4.46, 1.3], [6.17, 9.16, 9.36], [3.7, 3.19, 8.67], [7.37, 4.08, 3.75], [7.58, 5.82, 5.38], [9.17, 7.43, 5.38], [7.03, 8.47, 2.09], [5.04, 4.62, 2.72], [5.6, 5.02, 8.99], [3.34, 5.48, 7.56], [3.98, 7.22, 5.93], [2.85, 1.88, 6.6], [5.74, 8.89, 6.67], [8.03, 6.36, 2.91], [0.27, 5.2, 6.65], [7.75, 1.01, 1.01], [8.16, 7.86, 9.62], [1.63, 7.27, 6.43], [1.12, 7.06, 3.75], [1.4, 4.87, 8.9], [6.55, 7.84, 4.52]]}}, "density": {"method": "The volume that VASP's r²SCAN gave after the learned potential's quench.", "known_error": "Against 31 measured amorphous metals it was 3% high on average, and its root-mean-square error in a change was 9%.", "g_per_cm3": 7.93}}